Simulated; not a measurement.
{"formula": "Sc4Zn3Ge", "space_group": "R-3m", "property": "orbital make-up of the electronic states", "method": {"name": "r²SCAN, with Löwdin's projections of the states", "program": "our DFT code", "known_error": "In our tests on 61 crystals, our DFT code and VASP agreed within 0.05 eV on a centre and 1 point on a share nine times in ten, but another choice of orbitals often changes a share by 10 to 60% of itself, and typically moves a centre by 0.1 eV, or by 0.3 for an early metal's d and 0.7 for a metal's p."}, "notes": ["Our DFT code projects the states on free atoms' orbitals, made orthogonal by Löwdin's method, and our own script averages over energy, so counts and shares are approximate.", "A shell's centre is the mean energy of the middle 80% of its filled states, over all its element's atoms, and its marks are the means around their 10% and 90% points. Its count includes its share of the bonds, so a formally empty shell has one too.", "In our tests against measurement (in arXiv:1505.05245 and arXiv:2007.11150), r²SCAN put the d states of Zn and Cd 1.6 to 3.2 eV too high.", "Energies are from the Fermi level, and states are counted down to −17 eV. A shell may have gaps between its marks, so its centre is a mean and needn't be a level. Weight in a distant band can pull a mark far out, and the centre too.", "Densities of states are of both spins, and are converged to about 5%, except beside narrow peaks and in dips. Those at the Fermi level are averaged over about 0.1 eV, so beside a steep edge they take in its tail.", "The rest of the states lies in shells that aren't named, such as most elements' outer s, or in no orbital, as between the atoms. Most metals' empty p shells aren't projected on, so their neighbours' counts and shares take in part of that weight.", "The d shell of Sc is wide enough to take in part of the neighbours' states, so its weight in the filled states and at the Fermi level can be too high."], "values": {"filled_shells": {"Sc 3d": {"electrons_per_atom": 2.1, "centre_eV": -1.73, "lower_mark_eV": -5.2, "upper_mark_eV": -0.2}, "Zn 3d": {"electrons_per_atom": 9.9, "centre_eV": -7.39, "lower_mark_eV": -7.5, "upper_mark_eV": -7.2}, "Ge 4s": {"electrons_per_atom": 1.5, "centre_eV": -9.04, "lower_mark_eV": -9.7, "upper_mark_eV": -5.8}, "Ge 4p": {"electrons_per_atom": 3.5, "centre_eV": -2.9, "lower_mark_eV": -5.2, "upper_mark_eV": -1.5}}, "states_at_the_fermi_level_per_eV_per_atom": 0.71, "mean_states_per_eV_per_atom_in_ranges_from_the_fermi_level": {"−1.5 to 0 eV": 0.57, "−0.3 to 0 eV": 0.68, "0 to 0.3 eV": 0.6, "0 to 1.5 eV": 0.85}, "shares_at_the_fermi_level_percent": {"Sc 3d": 84, "Zn 3d": 1, "Ge 4p": 1, "the rest": 14}, "states_at_the_fermi_level_per_eV_per_atom_of_its_element": {"Sc 3d": 1.2, "Zn 3d": 0.02, "Ge 4s": 0.022, "Ge 4p": 0.055}}, "structure": {"cell": {"a": 4.695, "c": 23.116}, "sites": [["Sc", "6c", 0, 0, 0.1257], ["Sc", "6c", 0, 0, 0.3765], ["Zn", "3a", 0, 0, 0], ["Zn", "6c", 0, 0, 0.2569], ["Ge", "3b", 0, 0, 0.5]], "relaxed_in": "r²SCAN", "starting_structure": "a calculated one from the Alexandria database"}, "ground_state": {"method": "r²SCAN", "program": "our DFT code", "energy_above_hull_meV_per_atom": 67, "magnetic_order": "none"}, "notes_on_the_results": {"notes": ["Within 1.5 eV of the Fermi level the density of states, per eV and atom and averaged over about 0.1 eV, is highest (1.37) at the upper end of that range. Within 1.5 eV of the Fermi level it is lowest (0.40) at the lower end of that range."]}, "run_times": {"this_property": ["Our DFT code, r²SCAN single point with density of states (8 atoms, 9×9×9 k-mesh, 16×16×16 k-mesh for the density of states): 23 s on 16 vCPUs (AMD EPYC)."]}}